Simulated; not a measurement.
{"formula": "BaMgAsF", "space_group": "P4/nmm", "property": "point defect", "of": {"defect": "C on As's site"}, "method": {"name": "r²SCAN supercell at one k-point, searched from several starting structures in PBEsol, corrected for its size, and set against HSE06's band edges", "program": "VASP 6.6.1, with our DFT code for the band edges and the permittivity, and pydefect 0.10.1 for the correction", "known_error": "Twenty-four acceptors' levels were 0.26 eV from measured ones on average, and mostly too deep; formation energies were 0.5 eV off for Schottky and Frenkel pairs, nearly all in halides, and a like calculation of neutral oxygen vacancies was 0.8 eV off."}, "notes": ["Charges from +3 to −1 were calculated, in a supercell of 48 atoms whose images lie 9.8 Å apart. There, at one mean-value k-point, away from Γ, VASP relaxed 16 defect structures with PBEsol, and then, with r²SCAN, the best at each charge that the defect held. A relaxation stops, often at its first step in the second functional, once it is predicted to gain under 4 meV more in the first or 8 meV in the second, and that gain is counted. One that runs out of steps may have up to 50 meV left. The size correction (after Kumagai and Oba) uses a static permittivity of 13.1 to 13.7 by axis.", "F₂ is taken as no richer than at 1000 K and 1 bar, and all else is at 0 K.", "Only the nearest neighbours are listed, so longer bonds may be left out.", "The remaining notes are on the crystal's structure and ground state.", "The gap in r²SCAN is typically 20 to 30% too narrow, by our tests."], "caution": "Some of these results are doubtful; see the notes after them.", "structure": {"origin_choice": 2, "cell": {"a": 4.397, "c": 9.608}, "sites": [["Ba", "2c", 0.25, 0.25, 0.346], ["Mg", "2a", 0.75, 0.25, 0], ["As", "2c", 0.25, 0.25, 0.8401], ["F", "2b", 0.75, 0.25, 0.5]], "relaxed_in": "r²SCAN", "starting_structure": "a calculated one, made by putting other elements into a structure from the Materials Project or the Crystallography Open Database and relaxing it with the learned potential PET-OMat"}, "values": {"host_band_gap_eV": 2.2, "stable_charges": [0, -1], "transition_levels": [{"charges": "0/-1", "above_valence_band_eV": 1.19, "below_conduction_band_eV": 1.01}], "formation_energy_with_fermi_level_at_valence_band_top_eV": {"0": 1.94, "-1": 3.13}, "formation_energy_with_fermi_level_in_mid_gap_eV": 1.94, "growth_for_these_energies": {"favours_the_defect": "most", "chemical_potentials_from_elements_at_0_K_eV": {"C": -0.1, "As": -2.79}, "in_equilibrium_with": ["solid BaF₂ from the Materials Project", "solid Ba₂₀As₁₃ from the Materials Project", "solid BaC₆ from the Materials Project", "solid Ba₂Mg₁₇ from the Materials Project"]}, "unpaired_electrons": {"0": 1, "-1": 0}, "capture_of_a_carrier": {"charge_before": -1, "captures": "hole", "zero_phonon_line_eV": 1.19, "relaxation_energy_eV": 0.41, "mean_phonon_energy_meV": 37, "huang_rhys_factor": 11.0, "classical_barrier_to_nonradiative_capture_eV": 0.37, "emission_peak_if_radiative_eV": 0.78, "emission_width_at_300_K_eV": 0.37}}, "ground_state": {"method": "r²SCAN", "program": "our DFT code", "energy_above_hull_meV_per_atom": 0, "magnetic_order": "none"}, "notes_on_the_results": {"notes": ["Aligned by the mean electrostatic potential, HSE06's valence-band top lies 0.24 eV below r²SCAN's, and its conduction-band bottom 0.02 eV above r²SCAN's, whose gap is 1.93 eV with the supercell's settings. Unless it is said below, a deep level stays put while those edges move, so its depth changes by that edge's shift.", "No positive state was found to be stable in the gap (though the crossing (+3/0) lies only 0.44 eV inside the valence band).", "At a charge of −1, it has 4 Mg at 2.19 Å, where As had 4 Mg at 2.68 Å and 4 Ba at 3.59 Å (of which 4 Ba are now 3.87 Å away), and lies 0.6 Å off the site. At a charge of 0, with one unpaired electron and 75% of the atoms' spin on one C, it has 4 Mg at 2.22 Å, where As had 4 Mg at 2.68 Å and 4 Ba at 3.59 Å (of which 4 Ba are now 4.00 Å away), and lies 0.7 Å off the site.", "At a charge of −1 the defect can capture a hole from the valence-band top, which frees 1.19 eV. The atoms then move, by 2.0 amu^½ Å in mass-weighted distance, and give 0.41 eV to phonons, so the emission peaks at 0.78 eV. Of that relaxation, 0.21 eV is the correction for the cell's size, mostly for the ions' polarisation beyond it. The motion and its forces are only those within the cell. By the forces that set off that motion, the phonons' mean energy is 37 meV, and so the Huang–Rhys factor is 11. That makes the band 0.29 eV wide at half its height in the cold, and 0.37 eV at 300 K. The two states' parabolas cross 0.37 eV up, which is the classical barrier to capture without light. Any error in HSE06's gap passes into these energies. Stiff modes rule the phonons' mean energy, so the Huang–Rhys factor is a lower bound. In our tests in GaN, this method's emission peaks were 0.15 to 0.9 eV too low.", "These further numbers aren't settled. A state at a charge of +1 isn't counted, since a carrier is too loosely held for this method to be trusted on its energy. If it is counted, then by r²SCAN's own states, at +3, +2, +1, 0 and −1, (+1/0) lies 0.03 eV above the valence-band top. A carrier in a wide orbital is counted from its band edge there, and moves with it from r²SCAN to HSE06. The energy of so spread a hole depends on the cell. At its one k-point, the perfect crystal's highest filled level lies 0.11 eV below the valence-band top.", "With the Fermi level at the valence-band top, the formation energy is 3.27 eV at a charge of +3 and 3.74 eV at +2. By these runs those charges are never stable, and in a larger cell the defect may not keep them."]}, "run_times": {"this_property": ["Our DFT code, r²SCAN single point (8 atoms, 64 k-points): 8 s on 4 vCPUs (AMD EPYC).", "Our DFT code, HSE06 single point (8 atoms, 64 k-points): 23 s on 16 vCPUs (AMD EPYC).", "Our DFT code, r²SCAN single point with band energies (8 atoms, 147 k-points, bands at 4 k-points): 8 s on 4 vCPUs (AMD EPYC).", "Our DFT code, r²SCAN DFPT Γ-point phonons, permittivity and Born charges with their ground state (8 atoms, 72 k-points, further k-points of its own for the field's response): 32 s on 16 vCPUs (AMD EPYC).", "pydefect, finite-size charge corrections, 19 runs: 2 to 4 s each on 4 vCPUs (AMD EPYC), summing to 56 s.", "Its runs, timed or not, include those on the perfect crystal, and any on an element, but not those behind its hull of competing phases."]}}